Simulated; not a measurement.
{"material": "amorphous Ba₀.₇Hf₀.₃O₀.₇₉N₀.₃₄ on 4H-SiC", "family": "amorphous insulators on GaN and silicon carbide", "design": {"channel": "4H-SiC", "host": "Ba", "guest": "Hf", "share": 0.3, "nitrogen": 0.3}, "what": "one periodic stack of amorphous Ba₀.₇Hf₀.₃O₀.₇₉N₀.₃₄ and 4H-SiC(0001), with two interfaces", "formula": "Ba30Hf13C120H24N18O41Si120", "method": "Quenched from the melt with the learned potential PET-MAD, and partly relaxed in r²SCAN with the channel's inner planes held. The barriers use this stack's line-up, HSE06 edges for the channel, and dielectric-dependent PBE0 edges for the vibrating glass. The channel is two mirrored halves, whose backs are capped with hydrogen and face each other across a gap.", "check_against_measurements": {"summary": "Barriers for holes were compared with 18 photoemission values from three groups, mostly of simple oxides on GaN. A change of insulator within one group's values was 0.63 eV off, against 1.03 eV for predicting no change, but among the metal oxides alone it was hardly better than predicting no change. Barriers for electrons failed the same check (1.6 eV off, no better than no change), and oxynitrides, the interface's own dipole and the other properties are unchecked.", "properties": {"barrier for holes": {"bar": "missed, with an error in a change of 0.63 eV, where 0.5 was allowed and predicting no change gives 1.03", "least_change_taken_as_resolved": "0.65 eV"}}, "failed": {"barrier for electrons": "an error in a change of 1.63 eV, against a bar of 0.50 and 1.60 for predicting no change"}}, "known_limit": "Against 12 measured cases on GaN and SiC, ten of this method's conduction edges were within about 0.8 eV, as often high as low. MgO's was about 3 eV too low, and that of an oxide of Al and Ti 1.5 eV too high. So a change in the barrier for electrons between insulators was no better than predicting none.", "caveats": ["By our own rule, a cell is partly crystallised if its cations' strongest Bragg peak is over half a perfect crystal's. Glassy ones have 0.15 to 0.4 of it, and some lie between.", "The hybrid's gaps of these glasses can miss those of real films by about 2 eV either way. Silica's is 9.9 eV against a measured 8.9 (Afanas'ev and Stesmans, 2000), and MgO's barriers on GaN are 2.3 eV for holes and 0.1 for electrons, against a measured 1.2 and 2.8 (Supardan and colleagues, 2019)."], "quench_ps": 13.8, "partly_crystallised": false, "strongest_bragg_peak_of_the_cations": 0.345, "barriers_ev": {"electrons": 0.522, "holes": -0.492}, "r2scan_gap_at_one_k_point_ev": 0.616, "largest_force_left_ev_angstrom": 0.048, "structure_from_learned_potential": {"lattice_angstrom": [[9.228, 5.328, 0.0], [-9.228, 5.328, 0.0], [0.0, 0.0, 50.684]], "sites_fractional": [["Si", 0.9935, 0.4958, 0.5415], ["Si", 0.1643, 0.828, 0.5436], ["Si", 0.9978, 0.9981, 0.5441], ["Si", 0.1685, 0.3352, 0.5439], ["Si", 0.3375, 0.6672, 0.5351], ["Si", 0.3349, 0.1701, 0.5419], ["Si", 0.5269, 0.5003, 0.5375], ["Si", 0.6686, 0.8237, 0.5411], ["Si", 0.4999, 0.0045, 0.5428], ["Si", 0.6669, 0.3532, 0.538], ["Si", 0.8133, 0.6428, 0.5372], ["Si", 0.8321, 0.1648, 0.5441], ["C", 0.1665, 0.6629, 0.5295], ["C", 0.3297, 0.9975, 0.5301], ["C", 0.1649, 0.166, 0.5303], ["C", 0.3441, 0.5, 0.5311], ["C", 0.5042, 0.837, 0.5295], ["C", 0.4942, 0.3261, 0.5251], ["C", 0.6687, 0.6698, 0.5241], ["C", 0.8314, 0.9979, 0.5301], ["C", 0.6673, 0.1739, 0.531], ["C", 0.8394, 0.4976, 0.5246], ["C", 0.9928, 0.8242, 0.5313], ["C", 0.001, 0.332, 0.5303], ["Si", 0.1661, 0.6663, 0.491], ["Si", 0.3325, 0.9999, 0.492], ["Si", 0.1655, 0.1663, 0.4922], ["Si", 0.335, 0.4991, 0.4911], ["Si", 0.5012, 0.8348, 0.491], ["Si", 0.4986, 0.3315, 0.4893], ["Si", 0.6673, 0.6678, 0.4887], ["Si", 0.8337, 0.0001, 0.4921], ["Si", 0.667, 0.1685, 0.492], ["Si", 0.8346, 0.4993, 0.4891], ["Si", 0.9987, 0.8323, 0.4921], ["Si", 0.9994, 0.332, 0.4921], ["C", 0.1667, 0.5, 0.4787], ["C", 0.3333, 0.8333, 0.4787], ["C", 0.1667, 1.0, 0.4787], ["C", 0.3333, 0.3333, 0.4787], ["C", 0.5, 0.6667, 0.4787], ["C", 0.5, 0.1667, 0.4787], ["C", 0.6667, 0.5, 0.4787], ["C", 0.8333, 0.8333, 0.4787], ["C", 0.6667, 1.0, 0.4787], ["C", 0.8333, 0.3333, 0.4787], ["C", 0.0, 0.6667, 0.4787], ["C", 0.0, 0.1667, 0.4787], ["Si", 0.1667, 0.5, 0.4413], ["Si", 0.3333, 0.8333, 0.4413], ["Si", 0.1667, 1.0, 0.4413], ["Si", 0.3333, 0.3333, 0.4413], ["Si", 0.5, 0.6667, 0.4413], ["Si", 0.5, 0.1667, 0.4413], ["Si", 0.6667, 0.5, 0.4413], ["Si", 0.8333, 0.8333, 0.4413], ["Si", 0.6667, 1.0, 0.4413], ["Si", 0.8333, 0.3333, 0.4413], ["Si", 0.0, 0.6667, 0.4413], ["Si", 0.0, 0.1667, 0.4413], ["C", 0.1667, 0.6667, 0.4289], ["C", 0.3333, 0.0, 0.4289], ["C", 0.1667, 0.1667, 0.4289], ["C", 0.3333, 0.5, 0.4289], ["C", 0.5, 0.8333, 0.4289], ["C", 0.5, 0.3333, 0.4289], ["C", 0.6667, 0.6667, 0.4289], ["C", 0.8333, 0.0, 0.4289], ["C", 0.6667, 0.1667, 0.4289], ["C", 0.8333, 0.5, 0.4289], ["C", 0.0, 0.8333, 0.4289], ["C", 0.0, 0.3333, 0.4289], ["Si", 0.1667, 0.6667, 0.3916], ["Si", 0.3333, 0.0, 0.3916], ["Si", 0.1667, 0.1667, 0.3916], ["Si", 0.3333, 0.5, 0.3916], ["Si", 0.5, 0.8333, 0.3916], ["Si", 0.5, 0.3333, 0.3916], ["Si", 0.6667, 0.6667, 0.3916], ["Si", 0.8333, 0.0, 0.3916], ["Si", 0.6667, 0.1667, 0.3916], ["Si", 0.8333, 0.5, 0.3916], ["Si", 0.0, 0.8333, 0.3916], ["Si", 0.0, 0.3333, 0.3916], ["C", 1.0, 0.5, 0.3793], ["C", 0.1667, 0.8333, 0.3793], ["C", 0.0, 0.0, 0.3793], ["C", 0.1667, 0.3333, 0.3793], ["C", 0.3333, 0.6667, 0.3793], ["C", 0.3333, 0.1667, 0.3793], ["C", 0.5, 0.5, 0.3793], ["C", 0.6667, 0.8333, 0.3793], ["C", 0.5, 1.0, 0.3793], ["C", 0.6667, 0.3333, 0.3793], ["C", 0.8333, 0.6667, 0.3793], ["C", 0.8333, 0.1667, 0.3793], ["Si", 1.0, 0.5, 0.342], ["Si", 0.1667, 0.8333, 0.342], ["Si", 0.0, 0.0, 0.342], ["Si", 0.1667, 0.3333, 0.342], ["Si", 0.3333, 0.6667, 0.342], ["Si", 0.3333, 0.1667, 0.342], ["Si", 0.5, 0.5, 0.342], ["Si", 0.6667, 0.8333, 0.342], ["Si", 0.5, 1.0, 0.342], ["Si", 0.6667, 0.3333, 0.342], ["Si", 0.8333, 0.6667, 0.342], ["Si", 0.8333, 0.1667, 0.342], ["C", 0.1667, 0.6667, 0.3295], ["C", 0.3333, 0.0, 0.3295], ["C", 0.1667, 0.1667, 0.3295], ["C", 0.3333, 0.5, 0.3295], ["C", 0.5, 0.8333, 0.3295], ["C", 0.5, 0.3333, 0.3295], ["C", 0.6667, 0.6667, 0.3295], ["C", 0.8333, 0.0, 0.3295], ["C", 0.6667, 0.1667, 0.3295], ["C", 0.8333, 0.5, 0.3295], ["C", 0.0, 0.8333, 0.3295], ["C", 0.0, 0.3333, 0.3295], ["H", 0.1667, 0.6667, 0.3084], ["H", 0.3333, 0.0, 0.3084], ["H", 0.1667, 0.1667, 0.3084], ["H", 0.3333, 0.5, 0.3084], ["H", 0.5, 0.8333, 0.3084], ["H", 0.5, 0.3333, 0.3084], ["H", 0.6667, 0.6667, 0.3084], ["H", 0.8333, 0.0, 0.3084], ["H", 0.6667, 0.1667, 0.3084], ["H", 0.8333, 0.5, 0.3084], ["H", 0.0, 0.8333, 0.3084], ["H", 0.0, 0.3333, 0.3084], ["Si", 0.0022, 0.5102, 0.998], ["Si", 0.1707, 0.8342, 0.0078], ["Si", 0.9974, 0.0055, 0.0054], ["Si", 0.1644, 0.338, 0.9983], ["Si", 0.3378, 0.6721, 0.9987], ["Si", 0.3225, 0.1591, 0.9984], ["Si", 0.4932, 0.4928, 0.9982], ["Si", 0.6676, 0.8339, 0.9968], ["Si", 0.502, 0.0029, 0.9976], ["Si", 0.6681, 0.3356, 0.9977], ["Si", 0.8288, 0.6628, 0.0068], ["Si", 0.8343, 0.1716, 0.9971], ["C", 0.1684, 0.6676, 0.0132], ["C", 0.3343, 0.002, 0.0128], ["C", 0.1649, 0.1699, 0.0128], ["C", 0.3327, 0.5016, 0.0117], ["C", 0.5033, 0.8364, 0.0117], ["C", 0.495, 0.3276, 0.0109], ["C", 0.6629, 0.6648, 0.0116], ["C", 0.8302, 0.0009, 0.0123], ["C", 0.6677, 0.1699, 0.0115], ["C", 0.8341, 0.5003, 0.013], ["C", 0.9997, 0.835, 0.0112], ["C", 0.9993, 0.3396, 0.011], ["Si", 0.1677, 0.6657, 0.0504], ["Si", 0.3356, 0.0014, 0.0503], ["Si", 0.167, 0.1688, 0.0502], ["Si", 0.3333, 0.5003, 0.0489], ["Si", 0.5013, 0.8342, 0.0487], ["Si", 0.4988, 0.3317, 0.0486], ["Si", 0.6643, 0.6658, 0.0498], ["Si", 0.8319, 0.001, 0.0498], ["Si", 0.667, 0.1672, 0.0486], ["Si", 0.8327, 0.4981, 0.0502], ["Si", 0.9999, 0.8337, 0.0512], ["Si", 0.9995, 0.3346, 0.0486], ["C", 0.1667, 0.5, 0.062], ["C", 0.3333, 0.8333, 0.062], ["C", 0.1667, 1.0, 0.062], ["C", 0.3333, 0.3333, 0.062], ["C", 0.5, 0.6667, 0.062], ["C", 0.5, 0.1667, 0.062], ["C", 0.6667, 0.5, 0.062], ["C", 0.8333, 0.8333, 0.062], ["C", 0.6667, 1.0, 0.062], ["C", 0.8333, 0.3333, 0.062], ["C", 0.0, 0.6667, 0.062], ["C", 0.0, 0.1667, 0.062], ["Si", 0.1667, 0.5, 0.0994], ["Si", 0.3333, 0.8333, 0.0994], ["Si", 0.1667, 1.0, 0.0994], ["Si", 0.3333, 0.3333, 0.0994], ["Si", 0.5, 0.6667, 0.0994], ["Si", 0.5, 0.1667, 0.0994], ["Si", 0.6667, 0.5, 0.0994], ["Si", 0.8333, 0.8333, 0.0994], ["Si", 0.6667, 1.0, 0.0994], ["Si", 0.8333, 0.3333, 0.0994], ["Si", 0.0, 0.6667, 0.0994], ["Si", 0.0, 0.1667, 0.0994], ["C", 0.1667, 0.6667, 0.1118], ["C", 0.3333, 0.0, 0.1118], ["C", 0.1667, 0.1667, 0.1118], ["C", 0.3333, 0.5, 0.1118], ["C", 0.5, 0.8333, 0.1118], ["C", 0.5, 0.3333, 0.1118], ["C", 0.6667, 0.6667, 0.1118], ["C", 0.8333, 0.0, 0.1118], ["C", 0.6667, 0.1667, 0.1118], ["C", 0.8333, 0.5, 0.1118], ["C", 0.0, 0.8333, 0.1118], ["C", 0.0, 0.3333, 0.1118], ["Si", 0.1667, 0.6667, 0.149], ["Si", 0.3333, 0.0, 0.149], ["Si", 0.1667, 0.1667, 0.149], ["Si", 0.3333, 0.5, 0.149], ["Si", 0.5, 0.8333, 0.149], ["Si", 0.5, 0.3333, 0.149], ["Si", 0.6667, 0.6667, 0.149], ["Si", 0.8333, 0.0, 0.149], ["Si", 0.6667, 0.1667, 0.149], ["Si", 0.8333, 0.5, 0.149], ["Si", 0.0, 0.8333, 0.149], ["Si", 0.0, 0.3333, 0.149], ["C", 1.0, 0.5, 0.1613], ["C", 0.1667, 0.8333, 0.1613], ["C", 0.0, 0.0, 0.1613], ["C", 0.1667, 0.3333, 0.1613], ["C", 0.3333, 0.6667, 0.1613], ["C", 0.3333, 0.1667, 0.1613], ["C", 0.5, 0.5, 0.1613], ["C", 0.6667, 0.8333, 0.1613], ["C", 0.5, 1.0, 0.1613], ["C", 0.6667, 0.3333, 0.1613], ["C", 0.8333, 0.6667, 0.1613], ["C", 0.8333, 0.1667, 0.1613], ["Si", 1.0, 0.5, 0.1987], ["Si", 0.1667, 0.8333, 0.1987], ["Si", 0.0, 0.0, 0.1987], ["Si", 0.1667, 0.3333, 0.1987], ["Si", 0.3333, 0.6667, 0.1987], ["Si", 0.3333, 0.1667, 0.1987], ["Si", 0.5, 0.5, 0.1987], ["Si", 0.6667, 0.8333, 0.1987], ["Si", 0.5, 1.0, 0.1987], ["Si", 0.6667, 0.3333, 0.1987], ["Si", 0.8333, 0.6667, 0.1987], ["Si", 0.8333, 0.1667, 0.1987], ["C", 0.1667, 0.6667, 0.2112], ["C", 0.3333, 0.0, 0.2112], ["C", 0.1667, 0.1667, 0.2112], ["C", 0.3333, 0.5, 0.2112], ["C", 0.5, 0.8333, 0.2112], ["C", 0.5, 0.3333, 0.2112], ["C", 0.6667, 0.6667, 0.2112], ["C", 0.8333, 0.0, 0.2112], ["C", 0.6667, 0.1667, 0.2112], ["C", 0.8333, 0.5, 0.2112], ["C", 0.0, 0.8333, 0.2112], ["C", 0.0, 0.3333, 0.2112], ["H", 0.1667, 0.6667, 0.2323], ["H", 0.3333, 0.0, 0.2323], ["H", 0.1667, 0.1667, 0.2323], ["H", 0.3333, 0.5, 0.2323], ["H", 0.5, 0.8333, 0.2323], ["H", 0.5, 0.3333, 0.2323], ["H", 0.6667, 0.6667, 0.2323], ["H", 0.8333, 0.0, 0.2323], ["H", 0.6667, 0.1667, 0.2323], ["H", 0.8333, 0.5, 0.2323], ["H", 0.0, 0.8333, 0.2323], ["H", 0.0, 0.3333, 0.2323], ["Ba", 0.7429, 0.3192, 0.6016], ["O", 0.169, 0.0711, 0.6422], ["Ba", 0.4568, 0.1641, 0.793], ["N", 0.4934, 0.0068, 0.9646], ["O", 0.1276, 0.4461, 0.7776], ["O", 0.2599, 0.1743, 0.751], ["Ba", 0.8598, 0.2949, 0.8098], ["O", 0.3264, 0.6792, 0.9675], ["N", 0.6709, 0.4998, 0.5616], ["O", 0.1524, 0.9912, 0.7952], ["Ba", 0.2969, 0.5428, 0.6796], ["Ba", 0.0701, 0.1475, 0.7092], ["N", 0.351, 0.2773, 0.6936], ["N", 0.8347, 0.1614, 0.9642], ["Ba", 0.9174, 0.3694, 0.9296], ["Ba", 0.6297, 0.9218, 0.6053], ["N", 0.3268, 0.7947, 0.6425], ["Hf", 0.5479, 0.5523, 0.8139], ["N", 0.4057, 0.755, 0.7562], ["Ba", 0.3251, 0.5125, 0.933], ["N", 0.5261, 0.5008, 0.8999], ["Ba", 0.4048, 0.9018, 0.8737], ["O", 0.4947, 0.4891, 0.9666], ["Ba", 0.3244, 0.0096, 0.6077], ["O", 0.5858, 0.5745, 0.7178], ["O", 0.5034, 0.0021, 0.5748], ["Ba", 0.7887, 0.3, 0.6703], ["O", 0.9164, 0.09, 0.823], ["Hf", 0.3459, 0.5545, 0.7685], ["N", 0.0754, 0.2588, 0.9021], ["Ba", 0.6278, 0.9076, 0.8056], ["N", 0.5619, 0.2707, 0.7305], ["O", 0.0508, 0.4723, 0.844], ["O", 0.2804, 0.121, 0.9677], ["N", 0.4386, 0.099, 0.6658], ["O", 0.4826, 0.4683, 0.7708], ["N", 0.8971, 0.2579, 0.718], ["Hf", 0.4951, 0.9256, 0.6661], ["Hf", 0.6588, 0.0001, 0.9468], ["O", 0.9623, 0.5023, 0.5727], ["Ba", 0.4422, 0.4486, 0.5975], ["O", 0.1619, 0.3286, 0.9669], ["O", 0.1594, 0.8133, 0.5755], ["O", 0.6781, 0.0779, 0.9103], ["O", 0.1657, 0.6319, 0.8997], ["O", 0.9981, 0.996, 0.5761], ["Ba", 0.2598, 0.4224, 0.8675], ["N", 0.4502, 0.3478, 0.8283], ["O", 0.9553, 0.3807, 0.6316], ["N", 0.3935, 0.608, 0.8082], ["O", 0.8255, 0.1576, 0.5762], ["Hf", 0.2812, 0.7946, 0.7313], ["Hf", 0.7295, 0.239, 0.7426], ["Ba", 0.8479, 0.0667, 0.8762], ["Ba", 0.6406, 0.8471, 0.7248], ["O", 0.6701, 0.1065, 0.773], ["O", 0.1381, 0.781, 0.8487], ["O", 0.5726, 0.0845, 0.8339], ["Ba", 0.7887, 0.6097, 0.7531], ["Hf", 0.4146, 0.11, 0.7053], ["Hf", 0.0334, 0.6032, 0.8693], ["Ba", 0.5669, 0.2864, 0.8661], ["Hf", 0.1233, 0.9616, 0.7561], ["Ba", 0.044, 0.0961, 0.9386], ["Ba", 0.182, 0.6875, 0.8043], ["Hf", 0.6972, 0.6468, 0.8795], ["Hf", 0.0512, 0.4384, 0.7384], ["O", 0.6597, 0.773, 0.5718], ["O", 0.8833, 0.6976, 0.6437], ["O", 0.6907, 0.3645, 0.9666], ["Ba", 0.7308, 0.6414, 0.9428], ["N", 0.8726, 0.4207, 0.7597], ["N", 0.2492, 0.4252, 0.7318], ["O", 0.5457, 0.3594, 0.6332], ["O", 0.7509, 0.6701, 0.798], ["O", 0.2924, 0.3864, 0.6394], ["O", 0.1818, 0.3604, 0.5758], ["O", 0.0099, 0.5506, 0.9673], ["Ba", 0.6514, 0.5935, 0.6677], ["O", 0.3659, 0.205, 0.5731], ["N", 0.6839, 0.836, 0.9638], ["O", 0.6433, 0.7023, 0.8453], ["Ba", 0.171, 0.2413, 0.801], ["O", 0.6832, 0.065, 0.6467], ["Hf", 0.4254, 0.3798, 0.7306], ["Ba", 0.9009, 0.7419, 0.5961], ["Ba", 0.4799, 0.2329, 0.9347], ["O", 0.3445, 0.0199, 0.9049], ["O", 0.5596, 0.7726, 0.6748], ["Ba", 0.1184, 0.8249, 0.6679], ["Hf", 0.3576, 0.2389, 0.6549], ["O", 0.1363, 0.7797, 0.7596], ["O", 0.8089, 0.8288, 0.8998], ["O", 0.1334, 0.6142, 0.7125], ["O", 0.2124, 0.9517, 0.7181], ["N", 0.8227, 0.5502, 0.8749], ["Ba", 0.942, 0.8481, 0.828], ["Ba", 0.1641, 0.5749, 0.6078], ["N", 0.4573, 0.9339, 0.7076], ["Ba", 0.0358, 0.1854, 0.6148], ["Ba", 0.2317, 0.8253, 0.9414], ["O", 0.9335, 0.9164, 0.7427]]}, "structure_after_r2scan": {"lattice_angstrom": [[9.228, 5.328, 0.0], [-9.228, 5.328, 0.0], [0.0, 0.0, 50.684]], "sites_fractional": [["Si", 0.9946, 0.4966, 0.5418], ["Si", 0.1686, 0.8312, 0.5436], ["Si", 0.9937, 0.9948, 0.5445], ["Si", 0.17, 0.3359, 0.5438], ["Si", 0.3368, 0.6664, 0.5342], ["Si", 0.3361, 0.1699, 0.5425], ["Si", 0.5277, 0.5014, 0.5375], ["Si", 0.6598, 0.8176, 0.5406], ["Si", 0.5037, 0.0028, 0.543], ["Si", 0.6675, 0.3534, 0.5381], ["Si", 0.8145, 0.6431, 0.5374], ["Si", 0.8352, 0.1671, 0.5437], ["C", 0.1669, 0.6637, 0.5294], ["C", 0.3335, 0.9992, 0.5303], ["C", 0.1641, 0.1644, 0.5309], ["C", 0.3439, 0.5, 0.5303], ["C", 0.5017, 0.8352, 0.5283], ["C", 0.4938, 0.326, 0.5254], ["C", 0.6703, 0.6699, 0.5239], ["C", 0.8281, 0.9953, 0.5304], ["C", 0.669, 0.1739, 0.5308], ["C", 0.8406, 0.4976, 0.5247], ["C", 0.995, 0.8251, 0.5314], ["C", 0.0029, 0.3333, 0.5299], ["Si", 0.166, 0.6663, 0.491], ["Si", 0.3332, 0.0003, 0.4923], ["Si", 0.165, 0.1656, 0.4926], ["Si", 0.3354, 0.4991, 0.4909], ["Si", 0.5007, 0.8347, 0.4906], ["Si", 0.4984, 0.3313, 0.4897], ["Si", 0.6677, 0.6678, 0.4887], ["Si", 0.8327, 0.9992, 0.4924], ["Si", 0.6671, 0.1691, 0.4922], ["Si", 0.8348, 0.4991, 0.4893], ["Si", 0.9986, 0.8319, 0.4924], ["Si", 0.9998, 0.3324, 0.4922], ["C", 0.1667, 0.5, 0.4787], ["C", 0.3333, 0.8333, 0.4787], ["C", 0.1667, 1.0, 0.4787], ["C", 0.3333, 0.3333, 0.4787], ["C", 0.5, 0.6667, 0.4787], ["C", 0.5, 0.1667, 0.4787], ["C", 0.6667, 0.5, 0.4787], ["C", 0.8333, 0.8333, 0.4787], ["C", 0.6667, 1.0, 0.4787], ["C", 0.8333, 0.3333, 0.4787], ["C", 0.0, 0.6667, 0.4787], ["C", 0.0, 0.1667, 0.4787], ["Si", 0.1667, 0.5, 0.4413], ["Si", 0.3333, 0.8333, 0.4413], ["Si", 0.1667, 1.0, 0.4413], ["Si", 0.3333, 0.3333, 0.4413], ["Si", 0.5, 0.6667, 0.4413], ["Si", 0.5, 0.1667, 0.4413], ["Si", 0.6667, 0.5, 0.4413], ["Si", 0.8333, 0.8333, 0.4413], ["Si", 0.6667, 1.0, 0.4413], ["Si", 0.8333, 0.3333, 0.4413], ["Si", 0.0, 0.6667, 0.4413], ["Si", 0.0, 0.1667, 0.4413], ["C", 0.1667, 0.6667, 0.4289], ["C", 0.3333, 0.0, 0.4289], ["C", 0.1667, 0.1667, 0.4289], ["C", 0.3333, 0.5, 0.4289], ["C", 0.5, 0.8333, 0.4289], ["C", 0.5, 0.3333, 0.4289], ["C", 0.6667, 0.6667, 0.4289], ["C", 0.8333, 0.0, 0.4289], ["C", 0.6667, 0.1667, 0.4289], ["C", 0.8333, 0.5, 0.4289], ["C", 0.0, 0.8333, 0.4289], ["C", 0.0, 0.3333, 0.4289], ["Si", 0.1667, 0.6667, 0.3916], ["Si", 0.3333, 0.0, 0.3916], ["Si", 0.1667, 0.1667, 0.3916], ["Si", 0.3333, 0.5, 0.3916], ["Si", 0.5, 0.8333, 0.3916], ["Si", 0.5, 0.3333, 0.3916], ["Si", 0.6667, 0.6667, 0.3916], ["Si", 0.8333, 0.0, 0.3916], ["Si", 0.6667, 0.1667, 0.3916], ["Si", 0.8333, 0.5, 0.3916], ["Si", 0.0, 0.8333, 0.3916], ["Si", 0.0, 0.3333, 0.3916], ["C", 1.0, 0.5, 0.3793], ["C", 0.1667, 0.8333, 0.3793], ["C", 0.0, 0.0, 0.3793], ["C", 0.1667, 0.3333, 0.3793], ["C", 0.3333, 0.6667, 0.3793], ["C", 0.3333, 0.1667, 0.3793], ["C", 0.5, 0.5, 0.3793], ["C", 0.6667, 0.8333, 0.3793], ["C", 0.5, 1.0, 0.3793], ["C", 0.6667, 0.3333, 0.3793], ["C", 0.8333, 0.6667, 0.3793], ["C", 0.8333, 0.1667, 0.3793], ["Si", 1.0, 0.5, 0.342], ["Si", 0.1667, 0.8333, 0.342], ["Si", 0.0, 0.0, 0.342], ["Si", 0.1667, 0.3333, 0.342], ["Si", 0.3333, 0.6667, 0.342], ["Si", 0.3333, 0.1667, 0.342], ["Si", 0.5, 0.5, 0.342], ["Si", 0.6667, 0.8333, 0.342], ["Si", 0.5, 1.0, 0.342], ["Si", 0.6667, 0.3333, 0.342], ["Si", 0.8333, 0.6667, 0.342], ["Si", 0.8333, 0.1667, 0.342], ["C", 0.1667, 0.6667, 0.3295], ["C", 0.3333, 0.0, 0.3295], ["C", 0.1667, 0.1667, 0.3295], ["C", 0.3333, 0.5, 0.3295], ["C", 0.5, 0.8333, 0.3295], ["C", 0.5, 0.3333, 0.3295], ["C", 0.6667, 0.6667, 0.3295], ["C", 0.8333, 0.0, 0.3295], ["C", 0.6667, 0.1667, 0.3295], ["C", 0.8333, 0.5, 0.3295], ["C", 0.0, 0.8333, 0.3295], ["C", 0.0, 0.3333, 0.3295], ["H", 0.1667, 0.6667, 0.3084], ["H", 0.3333, 0.0, 0.3084], ["H", 0.1667, 0.1667, 0.3084], ["H", 0.3333, 0.5, 0.3084], ["H", 0.5, 0.8333, 0.3084], ["H", 0.5, 0.3333, 0.3084], ["H", 0.6667, 0.6667, 0.3084], ["H", 0.8333, 0.0, 0.3084], ["H", 0.6667, 0.1667, 0.3084], ["H", 0.8333, 0.5, 0.3084], ["H", 0.0, 0.8333, 0.3084], ["H", 0.0, 0.3333, 0.3084], ["Si", 0.0006, 0.5114, 0.9983], ["Si", 0.1698, 0.8333, 0.0081], ["Si", 0.9971, 0.0062, 0.0029], ["Si", 0.1644, 0.3395, 0.9985], ["Si", 0.3367, 0.6715, 0.9986], ["Si", 0.3225, 0.16, 0.9985], ["Si", 0.4925, 0.4923, 0.9984], ["Si", 0.6671, 0.8344, 0.9972], ["Si", 0.5024, 0.0019, 0.9974], ["Si", 0.6667, 0.3343, 0.9979], ["Si", 0.8285, 0.6624, 0.0076], ["Si", 0.833, 0.1704, 0.9971], ["C", 0.168, 0.6672, 0.0134], ["C", 0.3339, 0.0013, 0.0125], ["C", 0.1648, 0.1709, 0.0126], ["C", 0.3329, 0.5023, 0.0118], ["C", 0.5021, 0.8355, 0.0117], ["C", 0.495, 0.3275, 0.011], ["C", 0.6626, 0.6646, 0.0117], ["C", 0.8301, 0.0013, 0.0123], ["C", 0.6668, 0.1692, 0.0114], ["C", 0.832, 0.4992, 0.0132], ["C", 0.9992, 0.8347, 0.0116], ["C", 0.9982, 0.34, 0.0109], ["Si", 0.1679, 0.6658, 0.0504], ["Si", 0.3355, 0.0008, 0.0501], ["Si", 0.1662, 0.1687, 0.0496], ["Si", 0.3333, 0.5003, 0.0488], ["Si", 0.5013, 0.8342, 0.0486], ["Si", 0.4983, 0.3312, 0.0485], ["Si", 0.6643, 0.6655, 0.0498], ["Si", 0.8325, 0.0016, 0.0493], ["Si", 0.6669, 0.1668, 0.0484], ["Si", 0.8321, 0.4977, 0.0503], ["Si", 0.9998, 0.8341, 0.0514], ["Si", 0.9992, 0.3346, 0.0484], ["C", 0.1667, 0.5, 0.062], ["C", 0.3333, 0.8333, 0.062], ["C", 0.1667, 1.0, 0.062], ["C", 0.3333, 0.3333, 0.062], ["C", 0.5, 0.6667, 0.062], ["C", 0.5, 0.1667, 0.062], ["C", 0.6667, 0.5, 0.062], ["C", 0.8333, 0.8333, 0.062], ["C", 0.6667, 1.0, 0.062], ["C", 0.8333, 0.3333, 0.062], ["C", 0.0, 0.6667, 0.062], ["C", 0.0, 0.1667, 0.062], ["Si", 0.1667, 0.5, 0.0994], ["Si", 0.3333, 0.8333, 0.0994], ["Si", 0.1667, 1.0, 0.0994], ["Si", 0.3333, 0.3333, 0.0994], ["Si", 0.5, 0.6667, 0.0994], ["Si", 0.5, 0.1667, 0.0994], ["Si", 0.6667, 0.5, 0.0994], ["Si", 0.8333, 0.8333, 0.0994], ["Si", 0.6667, 1.0, 0.0994], ["Si", 0.8333, 0.3333, 0.0994], ["Si", 0.0, 0.6667, 0.0994], ["Si", 0.0, 0.1667, 0.0994], ["C", 0.1667, 0.6667, 0.1118], ["C", 0.3333, 0.0, 0.1118], ["C", 0.1667, 0.1667, 0.1118], ["C", 0.3333, 0.5, 0.1118], ["C", 0.5, 0.8333, 0.1118], ["C", 0.5, 0.3333, 0.1118], ["C", 0.6667, 0.6667, 0.1118], ["C", 0.8333, 0.0, 0.1118], ["C", 0.6667, 0.1667, 0.1118], ["C", 0.8333, 0.5, 0.1118], ["C", 0.0, 0.8333, 0.1118], ["C", 0.0, 0.3333, 0.1118], ["Si", 0.1667, 0.6667, 0.149], ["Si", 0.3333, 0.0, 0.149], ["Si", 0.1667, 0.1667, 0.149], ["Si", 0.3333, 0.5, 0.149], ["Si", 0.5, 0.8333, 0.149], ["Si", 0.5, 0.3333, 0.149], ["Si", 0.6667, 0.6667, 0.149], ["Si", 0.8333, 0.0, 0.149], ["Si", 0.6667, 0.1667, 0.149], ["Si", 0.8333, 0.5, 0.149], ["Si", 0.0, 0.8333, 0.149], ["Si", 0.0, 0.3333, 0.149], ["C", 1.0, 0.5, 0.1613], ["C", 0.1667, 0.8333, 0.1613], ["C", 0.0, 0.0, 0.1613], ["C", 0.1667, 0.3333, 0.1613], ["C", 0.3333, 0.6667, 0.1613], ["C", 0.3333, 0.1667, 0.1613], ["C", 0.5, 0.5, 0.1613], ["C", 0.6667, 0.8333, 0.1613], ["C", 0.5, 1.0, 0.1613], ["C", 0.6667, 0.3333, 0.1613], ["C", 0.8333, 0.6667, 0.1613], ["C", 0.8333, 0.1667, 0.1613], ["Si", 1.0, 0.5, 0.1987], ["Si", 0.1667, 0.8333, 0.1987], ["Si", 0.0, 0.0, 0.1987], ["Si", 0.1667, 0.3333, 0.1987], ["Si", 0.3333, 0.6667, 0.1987], ["Si", 0.3333, 0.1667, 0.1987], ["Si", 0.5, 0.5, 0.1987], ["Si", 0.6667, 0.8333, 0.1987], ["Si", 0.5, 1.0, 0.1987], ["Si", 0.6667, 0.3333, 0.1987], ["Si", 0.8333, 0.6667, 0.1987], ["Si", 0.8333, 0.1667, 0.1987], ["C", 0.1667, 0.6667, 0.2112], ["C", 0.3333, 0.0, 0.2112], ["C", 0.1667, 0.1667, 0.2112], ["C", 0.3333, 0.5, 0.2112], ["C", 0.5, 0.8333, 0.2112], ["C", 0.5, 0.3333, 0.2112], ["C", 0.6667, 0.6667, 0.2112], ["C", 0.8333, 0.0, 0.2112], ["C", 0.6667, 0.1667, 0.2112], ["C", 0.8333, 0.5, 0.2112], ["C", 0.0, 0.8333, 0.2112], ["C", 0.0, 0.3333, 0.2112], ["H", 0.1667, 0.6667, 0.2323], ["H", 0.3333, 0.0, 0.2323], ["H", 0.1667, 0.1667, 0.2323], ["H", 0.3333, 0.5, 0.2323], ["H", 0.5, 0.8333, 0.2323], ["H", 0.5, 0.3333, 0.2323], ["H", 0.6667, 0.6667, 0.2323], ["H", 0.8333, 0.0, 0.2323], ["H", 0.6667, 0.1667, 0.2323], ["H", 0.8333, 0.5, 0.2323], ["H", 0.0, 0.8333, 0.2323], ["H", 0.0, 0.3333, 0.2323], ["Ba", 0.751, 0.3158, 0.6039], ["O", 0.1853, 0.0746, 0.6413], ["Ba", 0.4712, 0.1623, 0.7932], ["N", 0.4956, 0.0043, 0.9642], ["O", 0.1517, 0.463, 0.7794], ["O", 0.2845, 0.1721, 0.7523], ["Ba", 0.8932, 0.3232, 0.8087], ["O", 0.3214, 0.6771, 0.9674], ["N", 0.6723, 0.5008, 0.5609], ["O", 0.1698, 0.9913, 0.7963], ["Ba", 0.3229, 0.5488, 0.6817], ["Ba", 0.0882, 0.1485, 0.7113], ["N", 0.3636, 0.2764, 0.6943], ["N", 0.8338, 0.1588, 0.9639], ["Ba", 0.927, 0.3765, 0.9313], ["Ba", 0.6902, 0.941, 0.6037], ["N", 0.3262, 0.7871, 0.6444], ["Hf", 0.5727, 0.5445, 0.8144], ["N", 0.4316, 0.7552, 0.755], ["Ba", 0.3314, 0.5147, 0.9329], ["N", 0.5459, 0.4964, 0.9016], ["Ba", 0.4192, 0.8804, 0.8761], ["O", 0.4946, 0.4868, 0.9669], ["Ba", 0.3517, 0.0098, 0.6087], ["O", 0.5927, 0.5781, 0.7174], ["O", 0.5187, 0.9939, 0.5745], ["Ba", 0.8019, 0.2968, 0.6716], ["O", 0.9307, 0.0871, 0.8249], ["Hf", 0.37, 0.5594, 0.77], ["N", 0.0967, 0.2461, 0.9051], ["Ba", 0.6536, 0.9181, 0.8068], ["N", 0.5864, 0.2775, 0.7292], ["O", 0.0923, 0.4707, 0.8451], ["O", 0.2823, 0.1208, 0.9677], ["N", 0.4475, 0.0993, 0.6659], ["O", 0.5059, 0.4695, 0.7713], ["N", 0.9174, 0.2604, 0.7187], ["Hf", 0.5049, 0.9261, 0.6648], ["Hf", 0.6596, 0.9939, 0.9467], ["O", 0.9672, 0.5076, 0.573], ["Ba", 0.4544, 0.4563, 0.5984], ["O", 0.1611, 0.3353, 0.967], ["O", 0.1709, 0.8202, 0.5755], ["O", 0.6767, 0.0322, 0.908], ["O", 0.1823, 0.6272, 0.9018], ["O", 0.9798, 0.9833, 0.5765], ["Ba", 0.3059, 0.4201, 0.8662], ["N", 0.4578, 0.3426, 0.8302], ["O", 0.967, 0.3766, 0.6325], ["N", 0.4304, 0.6179, 0.809], ["O", 0.8388, 0.1689, 0.5756], ["Hf", 0.303, 0.7963, 0.7317], ["Hf", 0.7485, 0.2419, 0.7431], ["Ba", 0.8713, 0.0411, 0.8773], ["Ba", 0.6634, 0.8551, 0.7241], ["O", 0.6896, 0.119, 0.7751], ["O", 0.139, 0.7647, 0.8508], ["O", 0.5454, 0.0448, 0.8339], ["Ba", 0.8049, 0.6085, 0.7529], ["Hf", 0.4308, 0.1107, 0.7056], ["Hf", 0.0512, 0.5846, 0.8705], ["Ba", 0.5674, 0.2496, 0.8662], ["Hf", 0.1439, 0.9601, 0.7572], ["Ba", 0.0462, 0.0992, 0.942], ["Ba", 0.2281, 0.7099, 0.807], ["Hf", 0.7247, 0.6197, 0.8804], ["Hf", 0.0736, 0.4415, 0.7395], ["O", 0.6216, 0.7504, 0.5705], ["O", 0.9002, 0.6947, 0.6433], ["O", 0.6914, 0.3635, 0.9667], ["Ba", 0.7378, 0.6397, 0.9446], ["N", 0.8907, 0.4231, 0.7601], ["N", 0.2627, 0.4182, 0.7342], ["O", 0.5588, 0.3669, 0.6336], ["O", 0.7796, 0.6376, 0.8], ["O", 0.3035, 0.3906, 0.6399], ["O", 0.1911, 0.3671, 0.5754], ["O", 0.0054, 0.559, 0.9679], ["Ba", 0.67, 0.5982, 0.6679], ["O", 0.3672, 0.2029, 0.5738], ["N", 0.6828, 0.8332, 0.9642], ["O", 0.6736, 0.6837, 0.8469], ["Ba", 0.1818, 0.2377, 0.8018], ["O", 0.6748, 0.0742, 0.6417], ["Hf", 0.4433, 0.3807, 0.7314], ["Ba", 0.92, 0.7345, 0.5967], ["Ba", 0.481, 0.2419, 0.9344], ["O", 0.3657, 0.0239, 0.9039], ["O", 0.5901, 0.788, 0.6719], ["Ba", 0.1331, 0.8305, 0.6693], ["Hf", 0.3708, 0.2408, 0.6555], ["O", 0.1695, 0.7861, 0.7617], ["O", 0.844, 0.8001, 0.9004], ["O", 0.1552, 0.6148, 0.7134], ["O", 0.2296, 0.9504, 0.719], ["N", 0.8342, 0.5025, 0.8771], ["Ba", 0.9612, 0.8391, 0.8284], ["Ba", 0.1746, 0.5751, 0.6097], ["N", 0.4745, 0.935, 0.7067], ["Ba", 0.0623, 0.194, 0.6149], ["Ba", 0.2371, 0.8346, 0.9409], ["O", 0.9528, 0.9153, 0.7447]]}, "definitions": "The barrier for holes is the channel's valence edge less the insulator's, and that for electrons is the insulator's conduction edge less the channel's. By our own rule, the glass's valence edge passes over one filled level for every 20 anions, which in oxides usually puts it 0.2 to 0.7 eV under the highest, and with nitrogen can put it further. Its conduction edge passes over up to as many empty levels that are spread over fewer than ten atoms.", "run_times": ["r²SCAN and HSE06 on the channel's crystal (8 atoms): 8 s on 16 vCPUs (Intel Xeon).", "melt, quench and vibrations of the glass with PET-MAD, 6 runs (92 atoms): 1,014 to 1,491 s each on 4 vCPUs (AMD EPYC, Intel Xeon).", "r²SCAN relaxation of the glass in the DFT code, 6 runs (92 atoms): 369 to 1,462 s each on 16 vCPUs (Intel Xeon).", "levels of the glass in the DFT code, once with HSE06 and twice with dielectric-dependent PBE0, 6 runs (92 atoms): 585 to 934 s each on 16 vCPUs (Intel Xeon).", "melt and quench of the insulator on the channel with PET-MAD, 10 runs (270 atoms): 1,152 to 1,790 s each on 16 vCPUs (AMD EPYC, Intel Xeon).", "r²SCAN relaxation of the stack in the DFT code, 10 runs (366 atoms): 453 to 1,149 s each on 16 vCPUs (Intel Xeon)."]}